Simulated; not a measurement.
{"material": "amorphous SiO₂/largely crystalline HfO₂ with an oxide layer of 75% V and 25% La", "family": "dipole layers between amorphous silica and largely crystalline hafnia", "design": {"dopant": "La", "codopant": "V", "share": 75}, "added_cations_1e14_per_cm2": {"La": 1.81, "V": 5.44}, "method": "Learned potentials made this structure. NEP89 quenched the two films, and PET-MAD relaxed them, and then, with every mass set to 25 u, melted the middle of the stack at 5000 K, held it at 3200 K for 4.5 ps, cooled it to 1400 K in 9 ps and then to 100 K, and relaxed it. r²SCAN at 500 eV (PAW, Γ point, dipole correction) then relaxed it for up to 12 steps, towards 0.12 eV/Å. Atoms tagged 0 stayed where the potentials put them, and those tagged 2 moved as one body. The undoped stacks' and crystalline oxides' values were calculated beforehand in the DFT code, with the same PAW files. A threshold shift is the vacuum step of a blank, which is the same stack with a layer of HfO₂, less this stack's.", "check_against_measurements": "This method missed its check: for six elements, differences between mean shifts were 0.32 V off, where 0.25 was allowed and predicting no change gives 0.44. That supports a large change's direction, and not its size. The other quantities are unchecked. No measured shift was compared for V.", "limits": "There is no silicon channel, gate metal or fixed charge, and the layer was put at the interface by hand. The potentials have no explicit long-range electrostatics. PET-MAD's energies favour large dipoles more than r²SCAN's do, so it probably exaggerates differences between layers. The slab's free faces can set its gap. The melt's height is fixed by an assumed volume for each oxide, which the added thickness mostly repeats.", "note": "This is one small glass. Its step scatters from glass to glass by 0.6 to 1.2 V, depending on the layer, so only the mean of many is a prediction. A state's shares are as the DFT code divides it among the atoms, and another division would give other shares.", "zero_of_the_shifts": "The blank only adds HfO₂ to HfO₂, which should shift nothing, yet its vacuum step lies 0.26 ± 0.05 V from that of the stack with no layer, for an unknown cause. So the zero of these shifts is unsure by about that much, and those from the blank were mostly more negative than the measured ones.", "threshold_shift_of_all_cells_V": {"mean": -0.343, "standard_error": 0.073, "cells": 127, "mean_from_the_stack_with_no_layer": -0.077}, "r2SCAN": {"vacuum_step_hafnia_less_silica_eV": -1.885, "slab_gap_eV": 2.375, "highest_filled_state_shares": {"Si": 0.0, "O": 0.92, "Hf": 0.06, "V": 0.02, "La": 0.0}, "lowest_empty_state_shares": {"Si": 0.0, "O": 0.25, "Hf": 0.01, "V": 0.73, "La": 0.0}, "threshold_shift_V": 0.341, "largest_force_left_eV_per_angstrom": 0.119, "dopants": {"La": {"effective_coordination_number": 6.14, "oxygen_bond_angstrom": 2.434, "share_of_its_oxygens_on_Si": 0.08, "share_of_its_oxygens_on_Hf": 0.5}, "V": {"effective_coordination_number": 3.84, "oxygen_bond_angstrom": 1.721, "share_of_its_oxygens_on_Si": 0.1, "share_of_its_oxygens_on_Hf": 0.4}}, "Si_O_Si_bridges": 46, "oxygens_on_one_Si": 4, "O_O_bonds": 0}, "structure_from_the_learned_potentials": {"cell_angstrom": [10.5, 10.5, 30.0], "elements": "Si O Si Si Si O O O O Si O O Si O O O O O Si O O Si O O Si Si O Si O Si O O O O Si O O Si O Si O O O Si Si O Si Si Si O Si O O O Si O O O O O O O O Si O O O O O Si O O Hf O Hf O O O O O O Hf O O O Hf Hf O Hf O O Hf Hf Hf O O Hf O Hf O O Hf Hf Hf O Hf O O O Hf O O Hf Hf Hf O O O O O O Hf O O Hf O O O O O O O O O O Hf O O Hf Hf O O O O V V O O O O V V O O O O O V O O La La O O O O O O V O", "tags": "00001001110001000001110011011001110110111000011011000011100110111100100022121212221221212222211121112112212222112212212112211122222111111211111111111111111111111111111111", "positions_angstrom": [[8.664, 9.329, 6.325], [10.185, 8.838, 6.264], [7.684, 6.596, 6.178], [7.259, 2.282, 8.604], [8.904, 8.535, 11.274], [2.057, 10.131, 6.246], [5.978, 1.662, 7.81], [2.448, 5.714, 11.439], [4.129, 7.628, 12.003], [2.813, 2.367, 9.182], [9.453, 3.037, 5.331], [3.985, 9.291, 7.721], [4.941, 5.082, 6.351], [10.182, 0.15, 9.4], [10.035, 4.465, 7.58], [1.264, 8.725, 8.31], [8.048, 9.364, 7.845], [1.68, 3.224, 8.377], [7.469, 8.053, 8.644], [3.522, 10.333, 12.389], [3.511, 7.353, 9.53], [2.275, 0.5, 11.586], [6.226, 5.941, 5.835], [8.746, 0.332, 5.714], [5.228, 4.411, 9.311], [3.751, 6.496, 10.901], [8.416, 2.32, 7.488], [9.107, 0.804, 10.454], [4.141, 3.23, 9.396], [5.539, 1.998, 6.264], [4.389, 0.881, 5.994], [10.467, 5.923, 12.508], [10.31, 8.238, 10.497], [7.744, 1.311, 9.778], [3.386, 0.126, 7.035], [2.489, 1.816, 10.668], [0.443, 4.942, 10.023], [2.026, 5.938, 6.198], [8.744, 10.131, 11.508], [4.657, 9.192, 11.898], [6.714, 3.708, 9.23], [6.88, 1.986, 5.342], [7.811, 8.13, 5.577], [4.512, 8.522, 9.022], [0.859, 4.606, 8.494], [9.747, 2.076, 11.205], [0.177, 2.282, 12.517], [1.22, 8.806, 6.688], [0.966, 5.075, 11.564], [4.953, 5.42, 10.567], [9.922, 4.499, 5.951], [8.8, 5.603, 5.556], [1.813, 5.718, 7.799], [5.887, 7.891, 8.504], [9.426, 6.602, 13.546], [1.033, 3.628, 12.292], [5.688, 9.344, 13.099], [4.932, 5.23, 7.955], [3.539, 5.602, 5.733], [1.854, 9.79, 10.609], [1.154, 0.987, 12.653], [0.9, 5.006, 5.435], [4.891, 9.48, 10.307], [0.646, 9.344, 9.654], [7.784, 8.026, 10.22], [8.813, 7.848, 12.711], [4.967, 3.49, 6.04], [1.839, 7.519, 5.945], [2.253, 9.078, 17.188], [8.409, 1.913, 5.917], [7.998, 6.759, 7.792], [3.024, 1.074, 8.279], [6.266, 5.262, 23.143], [7.378, 3.512, 22.853], [4.854, 0.199, 20.562], [10.099, 0.009, 22.655], [3.446, 5.778, 17.535], [7.708, 1.763, 24.667], [6.101, 1.817, 21.018], [4.9, 1.759, 24.619], [10.098, 3.505, 22.651], [3.602, 0.009, 24.242], [8.602, 6.826, 18.733], [2.13, 0.008, 22.85], [7.379, 0.014, 22.853], [1.901, 5.502, 18.946], [1.014, 1.759, 23.132], [6.042, 5.11, 21.039], [1.016, 8.759, 23.134], [2.458, 8.76, 24.664], [2.457, 1.762, 24.658], [8.854, 3.509, 24.24], [1.016, 5.258, 23.133], [10.065, 3.561, 20.484], [0.739, 1.767, 21.028], [3.476, 7.084, 15.105], [6.267, 8.763, 23.141], [8.15, 5.64, 16.602], [9.779, 7.076, 20.547], [0.753, 5.466, 17.278], [4.85, 0.012, 22.659], [4.682, 6.71, 20.561], [2.068, 1.663, 19.417], [8.853, 0.011, 24.242], [7.71, 5.26, 24.669], [9.953, 6.805, 17.005], [10.152, 1.76, 24.611], [4.9, 5.26, 24.617], [2.128, 7.009, 22.851], [6.264, 1.762, 23.142], [8.763, 3.642, 18.915], [3.779, 2.621, 18.527], [3.602, 7.008, 24.243], [3.6, 3.509, 24.242], [1.85, 8.874, 19.201], [10.097, 7.008, 22.651], [4.9, 8.759, 24.614], [3.02, 7.356, 19.703], [2.457, 5.259, 24.663], [0.766, 8.793, 21.005], [8.768, 1.706, 20.514], [8.856, 7.009, 24.242], [7.71, 8.765, 24.668], [10.261, 9.04, 16.885], [4.758, 3.395, 20.424], [8.198, 1.577, 16.998], [4.849, 7.01, 22.658], [10.152, 5.257, 24.608], [4.849, 3.509, 22.659], [2.129, 3.511, 22.846], [10.152, 8.754, 24.61], [8.724, 5.304, 20.863], [8.659, 8.751, 20.691], [5.527, 8.719, 20.812], [3.498, 1.848, 20.884], [9.779, 10.438, 20.564], [1.187, 3.508, 19.178], [7.378, 7.013, 22.858], [7.482, 1.864, 18.97], [7.426, 5.162, 19.351], [1.999, 1.27, 17.133], [5.91, 6.547, 19.014], [6.06, 0.35, 18.957], [0.751, 5.39, 20.848], [8.917, 10.301, 16.942], [1.284, 10.249, 16.363], [4.689, 0.817, 16.307], [6.23, 3.49, 18.951], [0.668, 0.11, 19.074], [3.623, 3.22, 15.748], [9.228, 2.371, 15.536], [4.396, 6.46, 16.3], [7.673, 9.411, 16.363], [10.008, 6.965, 14.988], [7.608, 3.327, 15.244], [5.661, 5.367, 15.511], [8.089, 5.647, 13.85], [3.657, 2.054, 16.821], [10.174, 3.388, 16.22], [3.534, 4.971, 20.264], [6.799, 8.619, 18.59], [4.417, 9.411, 14.988], [9.718, 2.356, 13.821], [3.239, 10.286, 19.48], [1.97, 10.132, 14.915], [8.616, 10.318, 18.673], [5.223, 7.912, 16.745], [0.562, 7.265, 18.9], [7.331, 5.001, 15.284], [10.114, 0.694, 15.825]]}, "structure_after_r2SCAN": {"cell_angstrom": [10.5, 10.5, 30.0], "elements": "Si O Si Si Si O O O O Si O O Si O O O O O Si O O Si O O Si Si O Si O Si O O O O Si O O Si O Si O O O Si Si O Si Si Si O Si O O O Si O O O O O O O O Si O O O O O Si O O Hf O Hf O O O O O O Hf O O O Hf Hf O Hf O O Hf Hf Hf O O Hf O Hf O O Hf Hf Hf O Hf O O O Hf O O Hf Hf Hf O O O O O O Hf O O Hf O O O O O O O O O O Hf O O Hf Hf O O O O V V O O O O V V O O O O O V O O La La O O O O O O V O", "tags": "00001001110001000001110011011001110110111000011011000011100110111100100022121212221221212222211121112112212222112212212112211122222111111211111111111111111111111111111111", "positions_angstrom": [[8.664, 9.329, 6.325], [10.185, 8.838, 6.264], [7.684, 6.596, 6.178], [7.259, 2.282, 8.604], [8.927, 8.545, 11.269], [2.057, 10.131, 6.246], [5.978, 1.662, 7.81], [2.569, 5.667, 11.428], [4.222, 7.644, 11.981], [2.829, 2.377, 9.171], [9.453, 3.037, 5.331], [3.985, 9.291, 7.721], [4.941, 5.082, 6.351], [10.216, 0.152, 9.39], [10.035, 4.465, 7.58], [1.264, 8.725, 8.31], [8.048, 9.364, 7.845], [1.68, 3.224, 8.377], [7.469, 8.053, 8.644], [3.622, 10.345, 12.359], [3.529, 7.348, 9.54], [2.357, 0.489, 11.568], [6.226, 5.941, 5.835], [8.746, 0.332, 5.714], [5.254, 4.417, 9.304], [3.841, 6.497, 10.898], [8.416, 2.32, 7.488], [9.139, 0.809, 10.437], [4.146, 3.256, 9.39], [5.539, 1.998, 6.264], [4.389, 0.881, 5.994], [10.639, 6.005, 12.462], [10.332, 8.252, 10.497], [7.768, 1.324, 9.78], [3.386, 0.126, 7.035], [2.541, 1.814, 10.659], [0.491, 4.957, 10.027], [2.026, 5.938, 6.198], [8.779, 10.144, 11.501], [4.739, 9.207, 11.854], [6.732, 3.71, 9.222], [6.88, 1.986, 5.342], [7.811, 8.13, 5.577], [4.512, 8.522, 9.022], [0.859, 4.606, 8.494], [9.827, 2.075, 11.157], [0.267, 2.268, 12.459], [1.22, 8.806, 6.688], [1.073, 5.078, 11.542], [5.051, 5.44, 10.558], [9.922, 4.499, 5.951], [8.8, 5.603, 5.556], [1.813, 5.718, 7.799], [5.887, 7.891, 8.504], [9.6, 6.642, 13.51], [1.095, 3.635, 12.276], [5.849, 9.369, 12.98], [4.932, 5.23, 7.955], [3.539, 5.602, 5.733], [1.901, 9.781, 10.606], [1.236, 0.975, 12.633], [0.9, 5.006, 5.435], [4.913, 9.507, 10.266], [0.677, 9.35, 9.659], [7.803, 8.031, 10.22], [8.878, 7.853, 12.712], [4.967, 3.49, 6.04], [1.839, 7.519, 5.945], [2.666, 9.092, 17.081], [8.409, 1.913, 5.917], [7.998, 6.759, 7.792], [3.024, 1.074, 8.279], [6.685, 5.233, 23.032], [7.797, 3.484, 22.742], [5.256, 0.172, 20.448], [10.518, -0.019, 22.544], [3.813, 5.849, 17.472], [8.127, 1.734, 24.556], [6.522, 1.793, 20.891], [5.318, 1.731, 24.508], [10.517, 3.476, 22.54], [4.021, -0.019, 24.131], [9.009, 6.826, 18.651], [2.549, -0.02, 22.739], [7.798, -0.014, 22.742], [2.289, 5.481, 18.844], [1.433, 1.73, 23.021], [6.461, 5.083, 20.925], [1.435, 8.731, 23.024], [2.876, 8.732, 24.554], [2.876, 1.733, 24.547], [9.273, 3.481, 24.129], [1.435, 5.23, 23.022], [10.463, 3.528, 20.377], [1.161, 1.729, 20.917], [3.838, 7.147, 15.036], [6.686, 8.735, 23.03], [8.526, 5.597, 16.577], [10.196, 7.053, 20.448], [1.125, 5.435, 17.172], [5.269, -0.016, 22.548], [5.086, 6.684, 20.451], [2.474, 1.642, 19.303], [9.272, -0.017, 24.131], [8.129, 5.232, 24.558], [10.326, 6.777, 16.919], [10.57, 1.732, 24.5], [5.319, 5.232, 24.506], [2.547, 6.981, 22.74], [6.682, 1.734, 23.031], [9.158, 3.594, 18.817], [4.153, 2.674, 18.398], [4.021, 6.98, 24.132], [4.019, 3.481, 24.131], [2.256, 8.852, 19.09], [10.516, 6.98, 22.54], [5.319, 8.73, 24.504], [3.415, 7.355, 19.651], [2.876, 5.231, 24.552], [1.178, 8.775, 20.895], [9.185, 1.678, 20.432], [9.275, 6.981, 24.132], [8.129, 8.737, 24.557], [10.666, 9.014, 16.805], [5.161, 3.385, 20.305], [8.542, 1.506, 16.942], [5.268, 6.981, 22.547], [10.571, 5.229, 24.497], [5.268, 3.481, 22.548], [2.548, 3.483, 22.735], [10.571, 8.726, 24.5], [9.14, 5.273, 20.742], [9.073, 8.722, 20.616], [5.932, 8.692, 20.698], [3.917, 1.83, 20.758], [10.2, 10.413, 20.464], [1.573, 3.486, 19.083], [7.797, 6.984, 22.747], [7.858, 1.834, 18.914], [7.835, 5.135, 19.23], [2.374, 1.281, 17.029], [6.304, 6.509, 18.894], [6.44, 0.317, 18.84], [1.164, 5.375, 20.75], [9.31, 10.253, 16.87], [1.657, 10.254, 16.28], [5.029, 1.032, 16.059], [6.629, 3.468, 18.839], [1.077, 0.088, 18.956], [3.78, 3.391, 15.669], [9.517, 2.335, 15.503], [4.758, 6.532, 16.235], [8.075, 9.354, 16.289], [10.246, 7.019, 14.921], [7.871, 3.286, 15.303], [5.992, 5.4, 15.506], [8.366, 5.582, 13.848], [3.958, 2.182, 16.677], [10.518, 3.362, 16.102], [3.941, 4.955, 20.155], [7.213, 8.587, 18.524], [4.763, 9.491, 14.948], [9.808, 2.297, 13.763], [3.638, 10.268, 19.378], [2.297, 10.131, 14.818], [9.034, 10.272, 18.603], [5.58, 7.988, 16.686], [0.972, 7.243, 18.788], [7.644, 4.956, 15.295], [10.479, 0.68, 15.768]]}, "run_times": ["melt and quench of 2 cells with the learned potential PET-MAD, 64 runs (170 atoms): 3,049 to 9,246 s each on 4 vCPUs (AMD EPYC).", "r²SCAN relaxation, 128 runs (170 atoms): 120 to 1,245 s each on 16 vCPUs (AMD EPYC, Intel Xeon).", "HSE06 single point, 4 runs (170 atoms): 857 to 1,393 s each on 16 vCPUs (AMD EPYC, Intel Xeon)."]}